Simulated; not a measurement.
{"formula": "ZnInSnSe4", "space_group": "Imma", "property": "relaxed structure and formation energy", "method": {"name": "r²SCAN+rVV10", "program": "dft"}, "notes": ["A learned potential took the relaxation's first steps, and DFT finished it. No distortion of lower symmetry was looked for, except any that an order of spins or orbitals brings, so the crystal may be unstable against one.", "The values with spin–orbit coupling rest on a further run, with no atom moved. All the others leave it out.", "The hull is built from a list of measured and predicted phases of these elements, in the same method. Most of those were relaxed by a learned potential and then loosely by DFT, which in a few left the potential's cell as it was.", "The states at the Fermi level are averaged over about 0.1 eV.", "A label such as Se1 counts that element's sites, in the structure's order.", "The formation energy is relative to hcp Zn, fcc In, grey Sn and trigonal Se.", "Our list of phases has no other structure of this formula, so none was compared."], "structure": {"cell": {"a": 7.784, "b": 7.965, "c": 11.342}, "sites": [["Zn", "4e", 0, 0.25, 0.6271], ["In", "4a", 0, 0, 0], ["Sn", "4c", 0.25, 0.25, 0.25], ["Se", "8h", 0, 0.0024, 0.7561], ["Se", "8i", 0.2433, 0.25, 0.0024]], "relaxed_in": "r²SCAN+rVV10", "before_relaxation": {"source": "a calculated one from the Alexandria database", "space_group": "Imma", "cell": {"a": 7.917, "b": 8.103, "c": 11.504}, "sites": [["Zn", "4e", 0, 0.25, 0.6273], ["In", "4a", 0, 0, 0], ["Sn", "4c", 0.25, 0.25, 0.25], ["Se", "8h", 0, 0.0011, 0.7564], ["Se", "8i", 0.2417, 0.25, 0.0025]]}}, "values": {"formation_energy_eV_per_atom": -0.568, "energy_above_hull_meV_per_atom": 82, "cohesive_energy_eV_per_atom": 3.23, "band_gap_eV": 0.0, "states_at_fermi_level_per_eV_per_atom": 0.28, "unenhanced_sommerfeld_coefficient_mJ_per_K2_per_mol_of_atoms": 0.66, "density_g_per_cm3": 5.81, "volume_Å3_per_atom": 25.11, "magnetic_order": "none", "formation_energy_with_spin_orbit_eV_per_atom": -0.564, "band_gap_with_spin_orbit_eV": 0.0, "states_at_fermi_level_with_spin_orbit_per_eV_per_atom": 0.28, "dimensions_of_bonding": 3, "is_polar": false, "nearest_neighbours_Å": {"Zn–Se": 2.46, "In–Se": 2.75, "Sn–Se": 2.8}, "neighbours": {"Zn": "4 Se (2 at 2.46 and 2 at 2.48 Å) [ZnSe₄ tetrahedron]", "In": "6 Se (4 at 2.75 and 2 at 2.77 Å) [InSe₆ octahedron]", "Sn": "6 Se (4 at 2.80 and 2 at 2.81 Å) [SnSe₆ octahedron]", "Se1": "1 Zn at 2.46 Å, 1 In at 2.77 Å and 2 Sn at 2.80 Å", "Se2": "1 Zn at 2.48 Å, 2 In at 2.75 Å and 1 Sn at 2.81 Å"}, "shortest_distances_of_other_pairs_Å": {"Sn–Sn": 3.89, "In–Sn": 3.97, "In–In": 3.98}, "lowest_mixture_of_other_formulas": [{"formula": "ZnIn2Se4", "space_group": "I-4", "share_of_atoms": 0.5, "formation_energy_eV_per_atom": -0.737, "structure_is_from": "the Materials Project"}, {"formula": "SnSe2", "space_group": "P-3m1", "share_of_atoms": 0.214, "formation_energy_eV_per_atom": -0.443, "structure_is_from": "the Materials Project"}, {"formula": "SnSe", "space_group": "Pnma", "share_of_atoms": 0.143, "formation_energy_eV_per_atom": -0.478, "structure_is_from": "the Materials Project"}, {"formula": "ZnSe", "space_group": "F-43m", "share_of_atoms": 0.143, "formation_energy_eV_per_atom": -0.828, "structure_is_from": "the Materials Project"}], "energy_above_that_mixture_meV_per_atom": 82}, "notes_on_the_results": {"notes": ["Through its 4 Se, Zn shares corners with 6 In and 6 Sn. Through its 6 Se, In shares edges with 2 In and 4 Sn, and corners with 6 Zn. Through its 6 Se, Sn shares edges with 4 In and 2 Sn, and corners with 6 Zn.", "No lower state came from starting with parallel or opposed spins.", "Its electrons could fill whole bands, but these overlap the next by at least 1.63 eV."], "on_the_method": {"known_error": "On compounds with a large volume per atom in our tests, it missed measured formation enthalpies by 0.06 eV per atom and volumes by 1.7% on average. Its competing phases and elements may have used any of our builds. Put on one zero, their energies agreed within 0.13 meV per atom in nine of ten, but about one magnetic run in fifty ended in another state."}}, "run_times": {"relaxation_and_ground_state": ["The learned potential PET-MAD, first guess at the structure, which DFT may not use (14 atoms): 15 s on 4 vCPUs (AMD EPYC).", "r²SCAN+rVV10 single point, 3 runs (14 atoms): from 18 s (5×5×5 k-mesh, light settings) to 23 s (128 k-points, light settings) on 4 vCPUs (AMD EPYC), summing to 63 s.", "r²SCAN+rVV10 single point, 8 runs: from 11 s (14 atoms, 5×5×5 k-mesh, spin-polarised, light settings) to 26 s (28 atoms, 64 k-points, spin-polarised, light settings) on 16 vCPUs (AMD EPYC), summing to 2.1 min.", "r²SCAN+rVV10 relaxation (14 atoms, 5×5×5 k-mesh, 6 steps): 14 s on 16 vCPUs (AMD EPYC).", "r²SCAN+rVV10 single point with band energies (14 atoms, 5×5×5 k-mesh, bands at 102 k-points): 18 s on 16 vCPUs (AMD EPYC).", "r²SCAN+rVV10 single point with density of states (14 atoms, 4×4×4 k-mesh, 8×8×8 k-mesh for the density of states): 14 s on 16 vCPUs (AMD EPYC).", "r²SCAN+rVV10+SOC single point with density of states (14 atoms, 4×4×4 k-mesh, 8×8×8 k-mesh for the density of states): 52 s on 16 vCPUs (AMD EPYC).", "Together these used 66 vCPU-minutes."]}}